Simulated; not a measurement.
{"formula": "ZnS", "space_group": "P3m1", "property": "electric field gradients and quadrupole couplings", "method": {"name": "r²SCAN", "program": "dft", "known_error": "In our tests on 74 crystals, 83 quadrupole couplings of various elements lay typically 10% from the measured ones, and within 25% four times in five, though small ones can be far off."}, "notes": ["The gradients are for atoms at rest. Vzz is the tensor's principal value of largest size. A coupling is the size of eQVzz/h, for the isotope's tabulated quadrupole moment Q (Stone, IAEA, INDC(NDS)-0833, 2021). A site's number counts its element's sites in the structure's order.", "The remaining notes are on the crystal's structure and ground state.", "The gap in r²SCAN is typically 20 to 30% too narrow, by our tests."], "values": {"sites": {"Zn1": {"Vzz_1e21_V_per_m2": 0.029, "asymmetry": 0.0, "Vzz_axis": "along c (towards a neighbouring S)", "isotope": "67Zn", "quadrupole_coupling_size_MHz": 0.087, "highest_NQR_line_MHz": 0.026}, "Zn2": {"Vzz_1e21_V_per_m2": 0.059, "asymmetry": 0.0, "Vzz_axis": "along c (towards a neighbouring S)", "isotope": "67Zn", "quadrupole_coupling_size_MHz": 0.173, "highest_NQR_line_MHz": 0.052}, "Zn3": {"Vzz_1e21_V_per_m2": 0.043, "asymmetry": 0.0, "Vzz_axis": "along c (towards a neighbouring S)", "isotope": "67Zn", "quadrupole_coupling_size_MHz": 0.128, "highest_NQR_line_MHz": 0.038}, "Zn4": {"Vzz_1e21_V_per_m2": 0.011, "asymmetry": 0.0, "Vzz_axis": "along c (towards a neighbouring S)", "isotope": "67Zn", "quadrupole_coupling_size_MHz": 0.034, "highest_NQR_line_MHz": 0.01}, "Zn5": {"Vzz_1e21_V_per_m2": 0.014, "asymmetry": 0.0, "Vzz_axis": "along c (towards a neighbouring S)", "isotope": "67Zn", "quadrupole_coupling_size_MHz": 0.041, "highest_NQR_line_MHz": 0.012}, "Zn6": {"Vzz_1e21_V_per_m2": -0.074, "asymmetry": 0.0, "Vzz_axis": "along c (towards a neighbouring S)", "isotope": "67Zn", "quadrupole_coupling_size_MHz": 0.218, "highest_NQR_line_MHz": 0.066}, "Zn7": {"Vzz_1e21_V_per_m2": -0.075, "asymmetry": 0.0, "Vzz_axis": "along c (towards a neighbouring S)", "isotope": "67Zn", "quadrupole_coupling_size_MHz": 0.22, "highest_NQR_line_MHz": 0.066}, "Zn8": {"Vzz_1e21_V_per_m2": 0.01, "asymmetry": 0.0, "Vzz_axis": "along c (towards a neighbouring S)", "isotope": "67Zn", "quadrupole_coupling_size_MHz": 0.03, "highest_NQR_line_MHz": 0.009}, "Zn9": {"Vzz_1e21_V_per_m2": -0.075, "asymmetry": 0.0, "Vzz_axis": "along c (towards a neighbouring S)", "isotope": "67Zn", "quadrupole_coupling_size_MHz": 0.222, "highest_NQR_line_MHz": 0.067}, "Zn10": {"Vzz_1e21_V_per_m2": 0.013, "asymmetry": 0.0, "Vzz_axis": "along c (towards a neighbouring S)", "isotope": "67Zn", "quadrupole_coupling_size_MHz": 0.038, "highest_NQR_line_MHz": 0.011}, "Zn11": {"Vzz_1e21_V_per_m2": 0.029, "asymmetry": 0.0, "Vzz_axis": "along c (towards a neighbouring S)", "isotope": "67Zn", "quadrupole_coupling_size_MHz": 0.087, "highest_NQR_line_MHz": 0.026}, "Zn12": {"Vzz_1e21_V_per_m2": 0.044, "asymmetry": 0.0, "Vzz_axis": "along c (towards a neighbouring S)", "isotope": "67Zn", "quadrupole_coupling_size_MHz": 0.13, "highest_NQR_line_MHz": 0.039}, "Zn13": {"Vzz_1e21_V_per_m2": 0.028, "asymmetry": 0.0, "Vzz_axis": "along c (towards a neighbouring S)", "isotope": "67Zn", "quadrupole_coupling_size_MHz": 0.082, "highest_NQR_line_MHz": 0.025}, "Zn14": {"Vzz_1e21_V_per_m2": 0.043, "asymmetry": 0.0, "Vzz_axis": "along c (towards a neighbouring S)", "isotope": "67Zn", "quadrupole_coupling_size_MHz": 0.127, "highest_NQR_line_MHz": 0.038}, "Zn15": {"Vzz_1e21_V_per_m2": 0.012, "asymmetry": 0.0, "Vzz_axis": "along c (towards a neighbouring S)", "isotope": "67Zn", "quadrupole_coupling_size_MHz": 0.037, "highest_NQR_line_MHz": 0.011}, "Zn16": {"Vzz_1e21_V_per_m2": -0.075, "asymmetry": 0.0, "Vzz_axis": "along c (towards a neighbouring S)", "isotope": "67Zn", "quadrupole_coupling_size_MHz": 0.222, "highest_NQR_line_MHz": 0.067}, "Zn17": {"Vzz_1e21_V_per_m2": -0.073, "asymmetry": 0.0, "Vzz_axis": "along c (towards a neighbouring S)", "isotope": "67Zn", "quadrupole_coupling_size_MHz": 0.216, "highest_NQR_line_MHz": 0.065}, "Zn18": {"Vzz_1e21_V_per_m2": 0.011, "asymmetry": 0.0, "Vzz_axis": "along c (towards a neighbouring S)", "isotope": "67Zn", "quadrupole_coupling_size_MHz": 0.032, "highest_NQR_line_MHz": 0.01}, "Zn19": {"Vzz_1e21_V_per_m2": -0.073, "asymmetry": 0.0, "Vzz_axis": "along c (towards a neighbouring S)", "isotope": "67Zn", "quadrupole_coupling_size_MHz": 0.215, "highest_NQR_line_MHz": 0.064}, "Zn20": {"Vzz_1e21_V_per_m2": 0.011, "asymmetry": 0.0, "Vzz_axis": "along c (towards a neighbouring S)", "isotope": "67Zn", "quadrupole_coupling_size_MHz": 0.032, "highest_NQR_line_MHz": 0.01}, "Zn21": {"Vzz_1e21_V_per_m2": 0.03, "asymmetry": 0.0, "Vzz_axis": "along c (towards a neighbouring S)", "isotope": "67Zn", "quadrupole_coupling_size_MHz": 0.087, "highest_NQR_line_MHz": 0.026}, "Zn22": {"Vzz_1e21_V_per_m2": 0.042, "asymmetry": 0.0, "Vzz_axis": "along c (towards a neighbouring S)", "isotope": "67Zn", "quadrupole_coupling_size_MHz": 0.123, "highest_NQR_line_MHz": 0.037}, "Zn23": {"Vzz_1e21_V_per_m2": 0.027, "asymmetry": 0.0, "Vzz_axis": "along c (towards a neighbouring S)", "isotope": "67Zn", "quadrupole_coupling_size_MHz": 0.08, "highest_NQR_line_MHz": 0.024}, "Zn24": {"Vzz_1e21_V_per_m2": 0.042, "asymmetry": 0.0, "Vzz_axis": "along c (towards a neighbouring S)", "isotope": "67Zn", "quadrupole_coupling_size_MHz": 0.122, "highest_NQR_line_MHz": 0.037}, "S1": {"Vzz_1e21_V_per_m2": 0.076, "asymmetry": 0.0, "isotope": "33S", "quadrupole_coupling_size_MHz": 0.128, "highest_NQR_line_MHz": 0.064}, "S2": {"Vzz_1e21_V_per_m2": 0.087, "asymmetry": 0.0, "isotope": "33S", "quadrupole_coupling_size_MHz": 0.147, "highest_NQR_line_MHz": 0.073}, "S3": {"Vzz_1e21_V_per_m2": 0.014, "asymmetry": 0.0, "isotope": "33S", "quadrupole_coupling_size_MHz": 0.023, "highest_NQR_line_MHz": 0.011}, "S4": {"Vzz_1e21_V_per_m2": 0.005, "asymmetry": 0.0, "isotope": "33S", "quadrupole_coupling_size_MHz": 0.0091, "highest_NQR_line_MHz": 0.0046}, "S5": {"Vzz_1e21_V_per_m2": 0.009, "asymmetry": 0.0, "isotope": "33S", "quadrupole_coupling_size_MHz": 0.015, "highest_NQR_line_MHz": 0.007}, "S6": {"Vzz_1e21_V_per_m2": 0.2, "asymmetry": 0.0, "isotope": "33S", "quadrupole_coupling_size_MHz": 0.341, "highest_NQR_line_MHz": 0.17}, "S7": {"Vzz_1e21_V_per_m2": 0.2, "asymmetry": 0.0, "isotope": "33S", "quadrupole_coupling_size_MHz": 0.338, "highest_NQR_line_MHz": 0.169}, "S8": {"Vzz_1e21_V_per_m2": 0.0}, "S9": {"Vzz_1e21_V_per_m2": 0.2, "asymmetry": 0.0, "isotope": "33S", "quadrupole_coupling_size_MHz": 0.337, "highest_NQR_line_MHz": 0.169}, "S10": {"Vzz_1e21_V_per_m2": 0.0}, "S11": {"Vzz_1e21_V_per_m2": 0.08, "asymmetry": 0.0, "isotope": "33S", "quadrupole_coupling_size_MHz": 0.134, "highest_NQR_line_MHz": 0.067}, "S12": {"Vzz_1e21_V_per_m2": 0.017, "asymmetry": 0.0, "isotope": "33S", "quadrupole_coupling_size_MHz": 0.029, "highest_NQR_line_MHz": 0.015}, "S13": {"Vzz_1e21_V_per_m2": 0.081, "asymmetry": 0.0, "isotope": "33S", "quadrupole_coupling_size_MHz": 0.136, "highest_NQR_line_MHz": 0.068}, "S14": {"Vzz_1e21_V_per_m2": 0.016, "asymmetry": 0.0, "isotope": "33S", "quadrupole_coupling_size_MHz": 0.027, "highest_NQR_line_MHz": 0.013}, "S15": {"Vzz_1e21_V_per_m2": 0.0}, "S16": {"Vzz_1e21_V_per_m2": 0.199, "asymmetry": 0.0, "isotope": "33S", "quadrupole_coupling_size_MHz": 0.334, "highest_NQR_line_MHz": 0.167}, "S17": {"Vzz_1e21_V_per_m2": 0.2, "asymmetry": 0.0, "isotope": "33S", "quadrupole_coupling_size_MHz": 0.339, "highest_NQR_line_MHz": 0.17}, "S18": {"Vzz_1e21_V_per_m2": 0.0}, "S19": {"Vzz_1e21_V_per_m2": 0.2, "asymmetry": 0.0, "isotope": "33S", "quadrupole_coupling_size_MHz": 0.343, "highest_NQR_line_MHz": 0.171}, "S20": {"Vzz_1e21_V_per_m2": 0.009, "asymmetry": 0.0, "isotope": "33S", "quadrupole_coupling_size_MHz": 0.014, "highest_NQR_line_MHz": 0.007}, "S21": {"Vzz_1e21_V_per_m2": 0.079, "asymmetry": 0.0, "isotope": "33S", "quadrupole_coupling_size_MHz": 0.133, "highest_NQR_line_MHz": 0.067}, "S22": {"Vzz_1e21_V_per_m2": 0.013, "asymmetry": 0.0, "isotope": "33S", "quadrupole_coupling_size_MHz": 0.022, "highest_NQR_line_MHz": 0.011}, "S23": {"Vzz_1e21_V_per_m2": 0.077, "asymmetry": 0.0, "isotope": "33S", "quadrupole_coupling_size_MHz": 0.13, "highest_NQR_line_MHz": 0.065}, "S24": {"Vzz_1e21_V_per_m2": 0.012, "asymmetry": 0.0, "isotope": "33S", "quadrupole_coupling_size_MHz": 0.02, "highest_NQR_line_MHz": 0.01}}}, "structure": {"cell": {"a": 3.81, "c": 74.733}, "sites": [["Zn", "1a", 0, 0, 0], ["Zn", "1a", 0, 0, 0.0834], ["Zn", "1a", 0, 0, 0.1668], ["Zn", "1a", 0, 0, 0.2917], ["Zn", "1a", 0, 0, 0.4584], ["Zn", "1a", 0, 0, 0.5833], ["Zn", "1a", 0, 0, 0.7084], ["Zn", "1a", 0, 0, 0.8333], ["Zn", "1b", "1/3", "2/3", 0.0417], ["Zn", "1b", "1/3", "2/3", 0.2084], ["Zn", "1b", "1/3", "2/3", 0.3333], ["Zn", "1b", "1/3", "2/3", 0.4167], ["Zn", "1b", "1/3", "2/3", 0.5416], ["Zn", "1b", "1/3", "2/3", 0.6251], ["Zn", "1b", "1/3", "2/3", 0.7917], ["Zn", "1b", "1/3", "2/3", 0.9167], ["Zn", "1c", "2/3", "1/3", 0.1251], ["Zn", "1c", "2/3", "1/3", 0.2501], ["Zn", "1c", "2/3", "1/3", 0.375], ["Zn", "1c", "2/3", "1/3", 0.5], ["Zn", "1c", "2/3", "1/3", 0.6667], ["Zn", "1c", "2/3", "1/3", 0.7501], ["Zn", "1c", "2/3", "1/3", 0.875], ["Zn", "1c", "2/3", "1/3", 0.9584], ["S", "1a", 0, 0, 0.0312], ["S", "1a", 0, 0, 0.1146], ["S", "1a", 0, 0, 0.198], ["S", "1a", 0, 0, 0.3229], ["S", "1a", 0, 0, 0.4896], ["S", "1a", 0, 0, 0.6146], ["S", "1a", 0, 0, 0.7397], ["S", "1a", 0, 0, 0.8646], ["S", "1b", "1/3", "2/3", 0.073], ["S", "1b", "1/3", "2/3", 0.2396], ["S", "1b", "1/3", "2/3", 0.3645], ["S", "1b", "1/3", "2/3", 0.448], ["S", "1b", "1/3", "2/3", 0.5729], ["S", "1b", "1/3", "2/3", 0.6563], ["S", "1b", "1/3", "2/3", 0.8229], ["S", "1b", "1/3", "2/3", 0.948], ["S", "1c", "2/3", "1/3", 0.1564], ["S", "1c", "2/3", "1/3", 0.2813], ["S", "1c", "2/3", "1/3", 0.4063], ["S", "1c", "2/3", "1/3", 0.5312], ["S", "1c", "2/3", "1/3", 0.6979], ["S", "1c", "2/3", "1/3", 0.7813], ["S", "1c", "2/3", "1/3", 0.9062], ["S", "1c", "2/3", "1/3", 0.9896]], "relaxed_in": "r²SCAN", "starting_structure": "a calculated one from the Materials Project"}, "ground_state": {"method": "r²SCAN", "program": "dft", "energy_above_hull_meV_per_atom": 0, "magnetic_order": "none"}, "notes_on_the_results": {"notes": ["At S8, S10, S15 and S18, Vzz is under 0.005 in size, and is counted as zero."]}, "run_times": {"this_property": ["r²SCAN single point with electric field gradients (48 atoms, 100 k-points): 2.2 min on 16 vCPUs (Intel Xeon)."]}}